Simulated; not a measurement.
{"formula": "YBi2TaO8", "space_group": "Cmmm", "property": "electric field gradients and quadrupole couplings", "method": {"name": "r²SCAN", "program": "dft", "known_error": "In our tests on 74 crystals, 83 quadrupole couplings of various elements lay typically 10% from the measured ones, and within 25% four times in five, though small ones can be far off."}, "notes": ["The gradients are for atoms at rest. Vzz is the tensor's principal value of largest size. A coupling is the size of eQVzz/h, for the isotope's tabulated quadrupole moment Q (Stone, IAEA, INDC(NDS)-0833, 2021, and for Bi arXiv:2503.19488). A site's number counts its element's sites in the structure's order. The gradients are calculated with harder PAW data than usual, which can change the gradients at elements other than Bi by about a tenth.", "Spin–orbit coupling is left out, which can move the gradients at and beside Bi and Ta. In our tests it moved some heavy elements' by next to nothing, and Bi's in Bi₂Se₃ by over half."], "caution": "Some of these results are doubtful; see the notes after them.", "values": {"sites": {"Y": {"Vzz_1e21_V_per_m2": 12.3, "asymmetry": 0.19}, "Bi": {"Vzz_1e21_V_per_m2": -13.5, "asymmetry": 0.4, "Vzz_axis": "along c", "isotope": "209Bi", "quadrupole_coupling_size_MHz": 138, "highest_NQR_line_MHz": 22.7}, "Ta": {"Vzz_1e21_V_per_m2": -15.1, "asymmetry": 0.1, "isotope": "181Ta", "quadrupole_coupling_size_MHz": 1160, "highest_NQR_line_MHz": 248}, "O1": {"Vzz_1e21_V_per_m2": 13.0, "asymmetry": 0.11, "isotope": "17O", "quadrupole_coupling_size_MHz": 8.04, "highest_NQR_line_MHz": 2.41}, "O2": {"Vzz_1e21_V_per_m2": -8.48, "asymmetry": 0.6, "isotope": "17O", "quadrupole_coupling_size_MHz": 5.25, "highest_NQR_line_MHz": 1.48}, "O3": {"Vzz_1e21_V_per_m2": 5.46, "asymmetry": 0.28, "isotope": "17O", "quadrupole_coupling_size_MHz": 3.38, "highest_NQR_line_MHz": 0.998}}}, "structure": {"cell": {"a": 7.059, "b": 7.091, "c": 6.827}, "sites": [["Y", "2a", 0, 0, 0], ["Bi", "4l", 0, 0.5, 0.2553], ["Ta", "2d", 0, 0, 0.5], ["O", "4i", 0, 0.3151, 0], ["O", "4j", 0, 0.285, 0.5], ["O", "8o", 0.1837, 0, 0.2787]], "relaxed_in": "r²SCAN", "starting_structure": "a calculated one from the Alexandria database"}, "ground_state": {"method": "r²SCAN", "program": "dft", "energy_above_hull_meV_per_atom": 118, "magnetic_order": "none"}, "notes_on_the_results": {"notes": ["By Löwdin's projections, Bi's p orbital along the axis of Vzz holds 0.54 electrons, and the two across it 0.52 each on average. These counts move charge from anions to cations, so they compare only between sites with like neighbours, and to about 0.03 electron. In our tests an imbalance of under 0.2 electron followed the gradient poorly.", "At Y, Ta, O1, O2 and O3, a coarser mesh of k-points may change the gradient by up to a quarter, or by 0.04 × 10²¹ V/m² where it is small.", "The remaining notes are on the crystal's structure and ground state.", "By the formula's charges, its Bi has a partly filled s shell, so in the real crystal those ions may split into two valences and open a gap. In our tests BaBiO₃, SrBiO₃ and BiO₂ were metals with one Bi site, but had gaps in lower forms with two."]}, "run_times": {"this_property": ["r²SCAN single point with electric field gradients (12 atoms, 1,134 k-points, 800 eV cutoff): 32 s on 16 vCPUs (AMD EPYC).", "r²SCAN single point with electric field gradients (12 atoms, 500 k-points, 800 eV cutoff): 44 s on 4 vCPUs (AMD EPYC).", "r²SCAN single point (12 atoms, 500 k-points): 29 s on 4 vCPUs (AMD EPYC).", "Together these used 13 vCPU-minutes."]}}